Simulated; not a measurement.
{"formula": "Sc6C3As", "space_group": "P2_1/m", "property": "Bader charges", "method": {"name": "r²SCAN, with Bader's analysis of the density", "program": "our DFT code", "known_error": "In our tests on over 100 crystals, our DFT code's and VASP's mean charges of an element differed by 0.01 e in the median, and by about 0.3 e at most, in perchlorates, where our DFT code's match a calculation with all the electrons."}, "notes": ["Sites are numbered by element in the order of the structure's list, and are given only where an element's atoms differ by 0.05 e or more.", "A Bader charge is not an oxidation state: in a salt it's usually smaller, and in an alloy it also counts how the atoms share the space.", "Our own script averages the atoms' charges, and gives any maximum of the density on a bond between two like atoms of a non-metal or metalloid to those atoms.", "Electrons between the atoms, as in an electride, count as an atom's unless the density has a maximum there."], "caution": "The crystal's structure or ground state is in some doubt; see the notes after the results.", "structure": {"cell": {"a": 9.762, "b": 3.54, "c": 9.767, "beta": 109.45}, "sites": [["Sc", "2e", 0.0467, 0.25, 0.4083], ["Sc", "2e", 0.1128, 0.25, 0.9549], ["Sc", "2e", 0.3673, 0.25, 0.5557], ["Sc", "2e", 0.5719, 0.25, 0.9155], ["Sc", "2e", 0.7445, 0.25, 0.2343], ["Sc", "2e", 0.804, 0.25, 0.7347], ["C", "2e", 0.0249, 0.25, 0.1687], ["C", "2e", 0.3423, 0.25, 0.9091], ["C", "2e", 0.8095, 0.25, 0.4914], ["As", "2e", 0.4208, 0.25, 0.2967]], "relaxed_in": "r²SCAN", "starting_structure": "a calculated one from the Alexandria database"}, "values": {"mean_charges_e": {"Sc": 1.53, "C": -2.4, "As": -1.99}, "charges_of_unlike_sites_e": {"Sc1": 1.43, "Sc2": 1.59, "Sc3": 1.56, "Sc4": 1.53, "Sc5": 1.57, "Sc6": 1.51, "C1": -2.39, "C2": -2.36, "C3": -2.46}, "mean_basin_volumes_Å3": {"Sc": 11.5, "C": 20.1, "As": 29.5}}, "ground_state": {"method": "r²SCAN", "program": "our DFT code", "energy_above_hull_meV_per_atom": 72, "magnetic_order": "ferromagnetic", "kind_of_order_is_decided_in_this_method": false}, "notes_on_the_results": {"notes": ["The remaining notes are on the crystal's structure and ground state.", "The magnetic order is undecided, since a rougher run with opposed spins, which are slight within the atomic spheres, ended near or below parallel spins and wasn't followed up. DFT often gives a metal weak moments that the real one lacks, so this one's may not be real."]}, "run_times": {"this_property": ["Our DFT code, r²SCAN single point with Bader charges, 2 runs (20 atoms, 280 k-points, spin-polarised): 80 s to 2.2 min each on 16 vCPUs."]}}